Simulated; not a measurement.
{"formula": "Y5Al", "space_group": "P4/mmm", "property": "magnetic ordering temperature, exchange couplings and magnons", "method": {"name": "r²SCAN linear response, with a classical Monte Carlo", "program": "The DFT code and UppASD 6.0.2"}, "notes": ["The spins are turned slightly, with all the electrons free to relax, and the energy is mapped on E = −Σ J e·e over pairs of unit vectors, so a positive J favours parallel spins.", "The response is on a k-mesh of 242 points, with 132 empty bands and a smearing of 0.1 eV.", "The Curie–Weiss temperature is much rougher than an ordering temperature, and can have the wrong sign where couplings compete.", "A coupling's neighbours are the number of such pairs that an atom of its first site has, on average.", "An element's sites are numbered as they come in the structure.", "The remaining notes are on the crystal's structure and ground state.", "r²SCAN can give a metal moments that are too large, or that the real one lacks, and can choose the wrong order."], "caution": "Some of these results are doubtful; see the notes after them.", "structure": {"cell": {"a": 3.691, "c": 13.343}, "sites": [["Y", "1a", 0, 0, 0], ["Y", "2g", 0, 0, 0.3657], ["Y", "2h", 0.5, 0.5, 0.1863], ["Al", "1d", 0.5, 0.5, 0.5]], "relaxed_in": "r²SCAN", "starting_structure": "a calculated one from the Alexandria database"}, "values": {"neel_temperature_K": 356, "mean_field_temperature_K": 606, "curie_weiss_temperature_K": 55, "model_keeps_the_order": true, "magnon_bandwidth_meV": 603, "fastest_magnon_speed_km_per_s": 46, "mean_spins_with_what_they_induce_μB": {"Y1": 1.52, "Y2": 1.03}, "chief_couplings": [{"pair": "Y2–Y2", "distance_Å": 3.58, "neighbours": 1, "spins": "opposed", "J_meV": 7.3}, {"pair": "Y2–Y2", "distance_Å": 3.69, "neighbours": 4, "spins": "parallel", "J_meV": 15.5}, {"pair": "Y1–Y1", "distance_Å": 3.69, "neighbours": 4, "spins": "parallel", "J_meV": 43.6}, {"pair": "Y1–Y1", "distance_Å": 5.22, "neighbours": 4, "spins": "parallel", "J_meV": -13.6}, {"pair": "Y1–Y2", "distance_Å": 4.88, "neighbours": 2, "spins": "opposed", "J_meV": -7.4}, {"pair": "Y1–Y2", "distance_Å": 6.12, "neighbours": 8, "spins": "opposed", "J_meV": -4.8}, {"pair": "Y1–Y2", "distance_Å": 7.15, "neighbours": 8, "spins": "opposed", "J_meV": -6.6}]}, "ground_state": {"method": "r²SCAN", "program": "dft", "energy_above_hull_meV_per_atom": 49, "magnetic_order": "antiferromagnetic"}, "notes_on_the_results": {"notes": ["In this calculation it is a metal. The moment on Y3 (0.12 μB) counts as induced, and not as a spin.", "All of one atom's couplings add up to: Y1 +210, Y2 +93.5 meV. In such a sum each counts as positive where it favours this order. The model fades them out between 7 and 14 Å, and each sum is of the faded ones, though the chief couplings are given whole. In the model, parallel spins lie 65 meV per spin above this order, with the structure held.", "In the model this order is stable against every small turn, so no spiral, canting or other order lies lower.", "Pairs with the small moments of Y2 carry 65% of the couplings. Such moments change their size as they turn, which the model leaves out, so the temperatures are rough.", "The magnons are from linear spin-wave theory without anisotropy. The higher magnons would be broadened by the electrons' spin flips."]}, "run_times": {"this_property": ["r²SCAN single point (12 atoms, 50 k-points, spin-polarised, light settings): 15 s on 4 vCPUs (AMD EPYC).", "r²SCAN single point with exchange couplings (12 atoms, 242 k-points, spin-polarised): 27 min on 16 vCPUs (AMD EPYC).", "UppASD, classical Heisenberg Monte Carlo temperature scan with the model's ground state and spin waves (6 spins and 558 couplings per cell, supercells of some thousands of spins): 76 s on 16 vCPUs (AMD EPYC).", "Together these used 7.5 vCPU-hours."]}}